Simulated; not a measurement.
{"formula": "Cs7SbH2Br2", "space_group": "Imm2", "property": "Mössbauer parameters", "of": {"nucleus": "121Sb"}, "method": {"name": "r²SCAN+rVV10", "program": "dft", "known_error": "In our tests its isomer shifts missed 16 measured ones by 0.5 mm/s on average, and its quadrupole couplings missed 83 measured ones of various elements, three of them Sb's, by 10% in the median."}, "notes": ["The parameters are for atoms at rest. Velocities are for the γ ray of 37.13 keV. The coupling is eQVzz, for the ground level's tabulated quadrupole moment Q of −543 mb (Stone, IAEA, INDC(NDS)-0833, 2021).", "The isomer shift is against InSb, from the density at the nucleus by a straight line that is fitted to the measured shifts of 16 sites. In our tests that line put InSb itself at +0.47 mm/s, and not at zero. How well it ranks similar crystals hasn't been tested.", "Spin–orbit coupling is left out, which can move the gradients at and beside Sb. In our tests it moved some heavy elements' by next to nothing, and Bi's in Bi₂Se₃ by over half.", "The remaining notes are on the crystal's structure and ground state.", "Without spin–orbit coupling, a narrow gap in r²SCAN+rVV10 of a compound of Sb, Te, Hg or Tl can be too wide as well as too narrow."], "structure": {"cell": {"a": 6.766, "b": 24.082, "c": 6.858}, "sites": [["Cs", "2a", 0, 0, 0], ["Cs", "4d", 0, 0.0977, 0.4479], ["Cs", "4d", 0, 0.2368, 0.9229], ["Cs", "4d", 0, 0.4039, 0.3955], ["Sb", "2b", 0, 0.5, 0.8865], ["H", "4d", 0, 0.1164, 0.8951], ["Br", "4d", 0, 0.2501, 0.4225]], "relaxed_in": "r²SCAN+rVV10", "starting_structure": "a calculated one from the Alexandria database"}, "values": {"sites": {"Sb": {"isomer_shift_mm_per_s": 0.36, "quadrupole_coupling_mm_per_s": -1.34, "Vzz_1e21_V_per_m2": 3.06, "asymmetry": 0.19, "Vzz_axis": "along b"}}}, "ground_state": {"method": "r²SCAN+rVV10", "program": "dft", "energy_above_hull_meV_per_atom": 73, "magnetic_order": "none"}, "notes_on_the_results": {"notes": ["By Löwdin's projections, Sb's valence shell holds 1.70 s and 4.01 p electrons, of which the p orbital along the axis of Vzz holds 1.35 electrons, and the two across it 1.33 each on average. These counts move charge from anions to cations, so they compare only between sites with like neighbours, and to about 0.03 electron. In our tests an imbalance of under 0.2 electron followed the gradient poorly. In a few test crystals an s electron was worth about −19 mm/s of shift, and a p electron +1."]}, "run_times": {"this_property": ["r²SCAN+rVV10 single point with electric field gradients (12 atoms, 64 k-points): 55 s on 4 vCPUs (Intel Xeon).", "r²SCAN+rVV10 single point (12 atoms, 64 k-points): 75 s on 4 vCPUs (Intel Xeon).", "Together these used 8.7 vCPU-minutes."]}}